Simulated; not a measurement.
{"formula": "URuAsO", "space_group": "P4/nmm", "property": "relaxed structure and formation energy", "method": {"name": "r²SCAN", "program": "dft", "known_error": "On compounds of Pa to Cm in our tests, with or without rVV10, it missed over 50 measured formation enthalpies by 0.07 to 0.08 eV per atom and 147 volumes by 2.2% on average. Its competing phases and elements may have used any of our builds. Put on one zero, their energies agreed within 0.13 meV per atom in nine of ten, but about one magnetic run in fifty ended in another state."}, "notes": ["A learned potential took the relaxation's first steps, and DFT finished it. No distortion of lower symmetry was looked for, except any that an order of spins or orbitals brings, so the crystal may be unstable against one.", "The values with spin–orbit coupling rest on a further run, with no atom moved and the spins started along c. All the others leave it out. With Pa to Cm we haven't tested the coupling's effect on the formation energy against measurement, and it can differ much between functionals and between programs.", "The hull is built from a list of measured and predicted phases of these elements, in the same method. Most of those were relaxed by a learned potential and then loosely by DFT, which in a few left the potential's cell as it was.", "In our tests the cohesive energies of 22 transition metals missed by 0.4 eV per atom on average, and a compound carries its elements' errors in proportion.", "In our tests the cohesive energies of Th to Cm missed by up to 1 eV per atom.", "The states at the Fermi level are averaged over about 0.1 eV.", "Our list of phases has no other structure of this formula, so none was compared.", "A partly filled 5f shell has several states in r²SCAN, and a calculation can end in one that is up to 0.1 eV per atom above the lowest, with another gap and another ranking of the magnetic orders. In our tests, r²SCAN's volumes for metals with moments on uranium ran from 4% too small to 7% too large.", "The moments on uranium are the spins alone, without the orbital moment, which opposes the spin and is usually as large or larger. The real moments on uranium, and their order, may be quite different, and in many such metals they vanish.", "Uranium has no stable isotope, so this crystal is radioactive.", "DFT can miss strong correlation in the 5f bands of uranium, so the real states at the Fermi level may be quite different.", "r²SCAN can give a metal moments that are too large, or that the real one lacks, and can choose the wrong order."], "structure": {"origin_choice": 2, "cell": {"a": 4.081, "c": 7.837}, "sites": [["U", "2c", 0.25, 0.25, 0.346], ["Ru", "2a", 0.75, 0.25, 0], ["As", "2c", 0.25, 0.25, 0.8344], ["O", "2b", 0.75, 0.25, 0.5]], "relaxed_in": "r²SCAN", "before_relaxation": {"source": "a calculated one from the Alexandria database", "space_group": "P4/nmm", "origin_choice": 2, "cell": {"a": 4.064, "c": 7.792}, "sites": [["U", "2c", 0.25, 0.25, 0.3497], ["Ru", "2a", 0.75, 0.25, 0], ["As", "2c", 0.25, 0.25, 0.828], ["O", "2b", 0.75, 0.25, 0.5]]}}, "values": {"formation_energy_eV_per_atom": -1.814, "energy_above_hull_meV_per_atom": 0, "cohesive_energy_eV_per_atom": 6.18, "band_gap_eV": 0.0, "states_at_fermi_level_per_eV_per_atom": 0.4, "unenhanced_sommerfeld_coefficient_mJ_per_K2_per_mol_of_atoms": 0.93, "density_g_per_cm3": 10.94, "volume_Å3_per_atom": 16.31, "magnetic_order": "antiferromagnetic", "kind_of_order_is_decided_in_this_method": true, "net_moment_μB_per_formula_unit": 0.0, "formation_energy_with_spin_orbit_eV_per_atom": -1.81, "band_gap_with_spin_orbit_eV": 0.0, "states_at_fermi_level_with_spin_orbit_per_eV_per_atom": 0.43, "dimensions_of_bonding": 3, "is_polar": false, "nearest_neighbours_Å": {"U–O": 2.37, "Ru–As": 2.42}, "neighbours": {"U": "4 O at 2.37 Å, 4 As at 3.21 Å and 4 Ru at 3.39 Å [1 more As at 3.83 Å]", "Ru": "4 As at 2.42 Å, 4 Ru at 2.89 Å and 4 U at 3.39 Å [RuAs₄ tetrahedron, angles 107 to 115°]", "As": "4 Ru at 2.42 Å and 4 U at 3.21 Å", "O": "4 U at 2.37 Å"}, "shortest_distances_of_other_pairs_Å": {"U–U": 3.76}, "lowest_mixture_of_other_formulas": [{"formula": "U4Ru7As6", "space_group": "Im-3m", "share_of_atoms": 0.531, "formation_energy_eV_per_atom": -0.723, "structure_is_from": "the Materials Project"}, {"formula": "UO2", "space_group": "Cmce", "share_of_atoms": 0.375, "formation_energy_eV_per_atom": -3.691, "structure_is_from": "our own calculations"}, {"formula": "RuAs2", "space_group": "Pnnm", "share_of_atoms": 0.094, "formation_energy_eV_per_atom": -0.451, "structure_is_from": "the Materials Project"}], "energy_above_that_mixture_meV_per_atom": -4}, "notes_on_the_results": {"notes": ["Through its 4 As and 4 O, U shares faces with 4 U, edges with 4 U and 4 Ru, and corners with 4 U and 8 Ru. Through its 4 As, Ru shares edges with 4 U and 4 Ru, and corners with 8 U and 4 Ru (Ru–As–Ru 115°).", "The formation energy is relative to α-U, hcp Ru, black As (not its usual form) and O₂ molecules."]}, "run_times": {"relaxation_and_ground_state": ["The learned potential PET-OMat, first guess at the structure, which DFT may not use (8 atoms): 10 s on 4 vCPUs (AMD EPYC).", "r²SCAN single point (8 atoms, 64 k-points, spin-polarised): 14 s on 4 vCPUs (Intel Xeon).", "r²SCAN single point, 5 runs (spin-polarised): from 25 s (16 atoms, 108 k-points, light settings) to 11 min (32 atoms, 252 k-points) on 16 vCPUs (Intel Xeon), summing to 18 min.", "r²SCAN relaxation, 2 runs (spin-polarised): 70 s (8 atoms, 294 k-points, 8 steps) and 35 min (16 atoms, 160 k-points, 9 steps) on 16 vCPUs (Intel Xeon).", "r²SCAN relaxation, 2 runs (32 atoms, spin-polarised): 91 min (90 k-points, 9 steps) and 4.3 h (72 k-points, 13 steps) on 32 vCPUs (Intel Xeon).", "r²SCAN single point, 9 runs: from 18 s (8 atoms, 216 k-points, light settings) to 2.4 min (8 atoms, 648 k-points, spin-polarised) on 4 vCPUs (Intel Xeon), summing to 12 min.", "r²SCAN relaxation, with its SCF unconverged, 5 runs (spin-polarised): from 2.6 min (16 atoms, 160 k-points) to 85 min (32 atoms, 252 k-points) on 16 vCPUs, summing to 3.3 h.", "r²SCAN relaxation, out of memory (32 atoms, 252 k-points, spin-polarised): 6 s on 32 vCPUs (Intel Xeon).", "r²SCAN single point with band energies (32 atoms, 252 k-points, bands at 262 k-points, spin-polarised): 3.9 min on 16 vCPUs (AMD EPYC).", "r²SCAN single point with density of states (32 atoms, 36 k-points, 288-point k-mesh for the density of states, spin-polarised): 2.1 min on 16 vCPUs (Intel Xeon).", "r²SCAN+SOC single point with density of states (32 atoms, 36 k-points, 288-point k-mesh for the density of states): 4.1 min on 16 vCPUs (AMD EPYC).", "Together these used 255 vCPU-hours."]}}